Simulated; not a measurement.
{"formula": "K3Cu3Th2S7", "space_group": "Cmcm", "property": "relaxed structure and ground state", "method": {"name": "HSEsol", "program": "dft", "in_general": "The crystal is relaxed with density functional theory in a plane-wave PAW code, using HSEsol, a hybrid of PBEsol with a quarter of exact exchange at short range, with spin. DFT starts from a learned potential's guess (PET-MAD or PET-OMat) where that lies near the starting structure, and from the starting structure too where the guess goes far. A few collinear magnetic orders are tried wherever a moment survives, and the relaxation keeps the starting symmetry unless such an order lowers it. All this is at 0 K, for perfectly ordered crystals, without zero-point energy, spin–orbit coupling, a Hubbard U or long-range dispersion forces. Here r²SCAN relaxes each crystal first and searches its magnetic orders. HSEsol then relaxes it again on a coarser k-mesh, and its energy is corrected to the usual mesh by the change that r²SCAN shows between the two. In HSE06, where we tested it, that leaves an error of about 2 meV per atom in an insulator, and up to 20 in a metal. Where both functionals give a crystal no moments and a gap of over 0.15 eV, and r²SCAN shows that the coarser mesh displaces its structure, that is corrected in the same way.", "caveats": ["HSEsol keeps HSE06's screening length, which HSE06's authors chose partly by its agreement with 13 solids' measured band gaps, and this crystal may have been among them.", "Its structure was published in Pbcn, which lies within 0.1 Å of Cmcm, the group used here."]}, "notes": ["Thorium has no stable isotope, so this crystal is radioactive."], "values": {"volume_Å3_per_atom": 23.08, "density_g_per_cm3": 4.78, "formation_energy_eV_per_atom": -1.509, "band_gap_eV": 2.31, "least_direct_gap_eV": 2.31, "magnetic_order": "none"}, "structure": {"cell": {"a": 4.029, "b": 14.058, "c": 24.447}, "sites": [["K", "4c", 0, 0.0685, 0.25], ["K", "8f", 0, 0.4535, 0.5622], ["Cu", "4c", 0, 0.3399, 0.25], ["Cu", "8f", 0, 0.2631, 0.0373], ["Th", "8f", 0, 0.1907, 0.6418], ["S", "4c", 0, 0.7478, 0.25], ["S", "8f", 0, 0.1422, 0.5322], ["S", "8f", 0, 0.1817, 0.1205], ["S", "8f", 0, 0.434, 0.1724]], "relaxed_in": "HSEsol", "starting_structure": "a calculated one from the Materials Project", "before_relaxation": {"space_group": "Cmcm", "cell": {"a": 4.068, "b": 14.262, "c": 24.76}, "sites": [["K", "4c", 0, 0.0692, 0.25], ["K", "8f", 0, 0.4539, 0.5622], ["Cu", "4c", 0, 0.3406, 0.25], ["Cu", "8f", 0, 0.2633, 0.0376], ["Th", "8f", 0, 0.1908, 0.6419], ["S", "4c", 0, 0.7488, 0.25], ["S", "8f", 0, 0.1426, 0.5326], ["S", "8f", 0, 0.1825, 0.12], ["S", "8f", 0, 0.4334, 0.1726]]}}, "measured": ["Measured at an unlisted temperature, in space group Pbcn: a = 4.051 Å, b = 14.023 Å and c = 24.633 Å (Selby et al., Inorganic Chemistry, 2005; COD 4309517). The relaxed volume is 1.1% smaller. The relaxed crystal is more symmetric than the measured one: its cell's shape differs by strains of up to 0.6%, and its atoms are displaced by up to 0.06 Å. The measured crystal has twice as many atoms in its primitive cell."], "notes_on_the_results": {"notes": ["Relaxed K₃Cu₃Th₂S₇: space group Cmcm, 30 atoms in the primitive cell, 23.08 Å³ per atom, 4.78 g/cm³", "Neighbours: K1 has 8 S (2 at 3.23, 4 at 3.35 and 2 at 3.54 Å). K2 has 7 S at 3.11 to 3.41 Å and 1 K at 3.31 Å. Cu1 has 4 S (2 at 2.31 and 2 at 2.39 Å) and 4 Th at 3.35 Å [CuS₄ tetrahedron, angles 108 to 115°]. Cu2 has 4 S (1 at 2.33, 1 at 2.40 and 2 at 2.42 Å), 2 Cu at 2.74 Å and 2 Th at 3.32 Å [CuS₄ tetrahedron, angles 106 to 113°]. Th has 6 S (2 at 2.75, 3 at 2.77 and 1 at 2.78 Å) and 4 Cu (2 at 3.32 and 2 at 3.35 Å) [ThS₆ octahedron, angles 86 to 96°]. S1 has 2 Cu at 2.39 Å (115° apart), 2 Th at 2.78 Å and 2 K at 3.23 Å. S2 has 3 Cu (1 at 2.40 and 2 at 2.42 Å), 1 Th at 2.77 Å and 4 K (2 at 3.34 and 2 at 3.41 Å). S3 has 1 Cu at 2.33 Å, 2 Th at 2.75 Å and 3 K (2 at 3.11 and 1 at 3.54 Å). S4 has 1 Cu at 2.31 Å, 2 Th at 2.77 Å and 3 K (1 at 3.12 and 2 at 3.35 Å). The shortest K–Cu distance is 3.62 Å.", "Formation energy: −1.509 eV per atom, from bcc K (space group Im-3m), fcc Cu (space group Fm-3m), fcc Th (space group Fm-3m) and orthorhombic S₈ (space group Fddd).", "Magnetism: no moments.", "r²SCAN had relaxed the crystal to 23.67 Å³ per atom.", "Band gap (HSEsol): 2.31 eV, direct, at the zone-boundary point k = (0, 1, 0). On this structure r²SCAN's gap is 1.65 eV, and direct. Here k is in the reciprocal axes of the conventional cell."]}, "run_times": {"this_calculation": ["The learned potential PET-MAD, first guess at the structure, which DFT may not use (30 atoms): 20 s on 4 vCPUs (AMD EPYC).", "r²SCAN single point, 3 runs (30 atoms): from 13 s (20 k-points, spin-polarised) to 19 s (54 k-points) on 16 vCPUs (AMD EPYC), summing to 45 s.", "r²SCAN single point (30 atoms, 12 k-points): 12 s on 4 vCPUs (AMD EPYC).", "r²SCAN relaxation (30 atoms, 20 k-points, 5 steps): 17 s on 16 vCPUs (AMD EPYC).", "HSEsol relaxation (30 atoms, 12 k-points, 6 steps): 12 min on 32 vCPUs (AMD EPYC).", "r²SCAN single point with band energies, 3 runs (30 atoms, 20 k-points): from 8 s (bands at 7 k-points) to 44 s (bands at 44 k-points) on 16 vCPUs, summing to 62 s.", "HSEsol single point (30 atoms, 20 k-points): 3.1 min on 32 vCPUs (AMD EPYC).", "Together these used 8.8 vCPU-hours."]}}